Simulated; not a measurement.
{"formula": "CdBeO2", "space_group": "I-42d", "property": "orbital make-up of the electronic states", "method": {"name": "r²SCAN, with Löwdin's projections of the states", "program": "our DFT code", "known_error": "In our tests on 61 crystals, our DFT code and VASP agreed within 0.05 eV on a centre and 1 point on a share nine times in ten, but another choice of orbitals often changes a share by 10 to 60% of itself, and typically moves a centre by 0.1 eV, or by 0.3 for an early metal's d and 0.7 for a metal's p."}, "notes": ["Our DFT code projects the states on free atoms' orbitals, made orthogonal by Löwdin's method, and our own script averages over energy, so counts and shares are approximate.", "A shell's centre is the mean energy of the middle 80% of its filled states, over all its element's atoms, and its marks are the means around their 10% and 90% points. Its count includes its share of the bonds, so a formally empty shell has one too.", "What a shell has below the lowest energy that is counted, as in the 2s bands of N, O and F, is left out, so its count can be short.", "In our tests against measurement (in arXiv:1505.05245 and arXiv:2007.11150), r²SCAN put the d states of Zn and Cd 1.6 to 3.2 eV too high.", "Energies are from the valence-band top, and states are counted down to −12 eV, or −17 for Cd 4d. A shell may have gaps between its marks, so its centre is a mean and needn't be a level. Weight in a distant band can pull a mark far out, and the centre too.", "The shares of the highest filled and the lowest empty state are means over any states that are degenerate with them. Those within 0.3 eV can differ, since a flatter band nearby can outweigh that state.", "The remaining notes are on the crystal's structure and ground state.", "The gap of an oxide of Zn, Cd, In or tetravalent Sn in r²SCAN is often half the real one."], "caution": "Some of these results are doubtful; see the notes after them.", "structure": {"cell": {"a": 4.648, "c": 7.667}, "sites": [["Cd", "4a", 0, 0, 0], ["Be", "4b", 0, 0, 0.5], ["O", "8d", 0.3496, 0.25, 0.125]], "relaxed_in": "r²SCAN", "starting_structure": "a calculated one from the Alexandria database"}, "values": {"filled_shells": {"Cd 4d": {"electrons_per_atom": 9.9, "centre_eV": -6.75, "lower_mark_eV": -7.3, "upper_mark_eV": -5.1}, "O 2p": {"electrons_per_atom": 5.1, "centre_eV": -2.16, "lower_mark_eV": -5.1, "upper_mark_eV": -0.3}}, "shares_within_0.3_eV_of_the_valence_band_top_percent": {"O 2p": 90, "Cd 4d": 7, "the rest": 3}, "shares_within_0.3_eV_of_the_conduction_band_bottom_percent": {"O 2p": 25, "the rest": 75}, "shares_of_the_highest_filled_state_percent": {"O 2p": 90, "Cd 4d": 8, "the rest": 2}, "shares_of_the_lowest_empty_state_percent": {"O 2p": 21, "the rest": 78}}, "ground_state": {"method": "r²SCAN", "program": "our DFT code", "energy_above_hull_meV_per_atom": 108, "magnetic_order": "none"}, "notes_on_the_results": {"notes": ["The rest of the states lies in shells that aren't named, such as most elements' outer s, or in no orbital, as between the atoms. At the conduction-band bottom it is so large that the named shells are a poor description. Most metals' empty p shells aren't projected on, so their neighbours' counts and shares take in part of that weight."]}, "run_times": {"this_property": ["Our DFT code, r²SCAN single point with density of states (8 atoms, 7×7×7 k-mesh, 15×15×15 k-mesh for the density of states): 11 s on 16 vCPUs (AMD EPYC)."]}}